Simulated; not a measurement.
{"formula": "Sr3ScRhO6", "space_group": "R-3c", "property": "lattice thermal conductivity", "of": {"temperature_K": 300}, "method": {"name": "the phonons' Boltzmann equation with three-phonon, four-phonon and isotope scattering, and wave-like tunnelling between branches, on forces from r²SCAN", "program": "The DFT code, phono3py 4.13 and FourPhonon 1.3, with our own scripts for the force constants", "known_error": "In our test of r²SCAN near 300 K on 44 crystals that are bonded in three dimensions, it lay typically 13% above single crystals' measured values and 50% above polycrystals', and one in ten was off by a factor of 2."}, "notes": ["The crystal is taken as perfectly ordered, and any mixing of its elements on one kind of site, as in a solid solution, would usually lower the conductivity, and greatly if their masses differ widely.", "The conductivity is a mean over directions, for the perfect lattice as it is at 0 K, whether or not that survives to this temperature.", "The force constants were fitted to the forces in 64 randomly displaced supercells, with Born charges found by perturbation theory with r²SCAN.", "The strongest bonds set the cubic forces' share, which says little of a loosely held atom.", "The carriers' medians are weighted by the heat that each mode carries, and that of the free path needn't be the product of the other two. These medians follow whichever modes still carry the heat, so more scattering can raise them.", "Branches are counted from the lowest at each wavevector.", "The phonons' mesh has 375 wavevectors, and a listed mode's share of the heat is that of all its equivalent wavevectors together. The modes nearest Γ also stand for the longer waves that the mesh misses, so their shares, and those of the lowest frequencies, depend on the mesh.", "Tunnelling between branches is in the conductivity, and is left out of the shares of the heat and of the medians.", "The grains' walls are taken to scatter every phonon. The values by axis within one grain have the bulk crystal's tunnelling.", "Wavevectors q are in the reciprocal axes of the conventional cell.", "The remaining notes are on the crystal's structure and ground state.", "In our tests on compounds of Rh, Ir, Pd, Pt or Au with oxygen or a halogen, the gap in r²SCAN was typically 30 to 50% narrower than HSE06's, which may itself be too wide."], "values": {"conductivity_W_per_m_K": 6.9, "conductivity_by_axis_W_per_m_K": {"a": 5.3, "b": 5.3, "c": 10}, "isotopically_pure_conductivity_W_per_m_K": 6.9, "conductivity_in_100_nm_grains_W_per_m_K": 5.1, "conductivity_by_axis_within_one_100_nm_grain_W_per_m_K": {"a": 3.9, "b": 3.9, "c": 7.8}, "frequency_below_which_heat_is_carried_in_100_nm_grains_cm-1": {"50%": 99, "90%": 287}, "percent_of_heat_by_the_lowest_three_branches_in_100_nm_grains": 52, "lattice_thermal_diffusivity_mm2_per_s": 2.8, "isochoric_heat_capacity_MJ_per_m3_K": 2.49, "heat_carriers": {"median_free_path_nm": 22, "median_speed_km_per_s": 3.3, "median_lifetime_ps": 6.8, "percent_of_heat_capacity_that_carries_half_the_heat": 1.7}, "frequency_below_which_heat_is_carried_cm-1": {"50%": 86, "90%": 248}, "percent_of_heat_by_frequency_cm-1": {"0 to 50": 25, "50 to 100": 36, "100 to 150": 13, "150 to 200": 10, "200 to 250": 6, "250 to 300": 5, "300 to 350": 2, "over 350": 3}, "percent_of_heat_by_branch": {"1": 18, "2": 21, "3": 23, "4": 3, "5": 1, "6": 0, "7 to 66": 33}, "modes_that_carry_the_most_heat": [{"branch": 3, "at": "q = (1/5, 0, 0)", "equivalent_wavevectors": 6, "frequency_cm-1": 48, "speed_km_per_s": 6.0, "lifetime_ps": 21, "percent_of_heat": 5.0}, {"branch": 3, "at": "q = (0, 0, 1/5)", "equivalent_wavevectors": 2, "frequency_cm-1": 42, "speed_km_per_s": 6.7, "lifetime_ps": 44, "percent_of_heat": 3.3}, {"branch": 2, "at": "q = (1/5, 0, 0)", "equivalent_wavevectors": 6, "frequency_cm-1": 27, "speed_km_per_s": 3.4, "lifetime_ps": 32, "percent_of_heat": 2.5}, {"branch": 3, "at": "q = (0, 1/5, 1/5)", "equivalent_wavevectors": 6, "frequency_cm-1": 59, "speed_km_per_s": 5.7, "lifetime_ps": 13, "percent_of_heat": 2.4}, {"branch": 1, "at": "q = (1/5, 0, 0)", "equivalent_wavevectors": 6, "frequency_cm-1": 27, "speed_km_per_s": 3.3, "lifetime_ps": 30, "percent_of_heat": 2.2}, {"branch": 2, "at": "q = (1/5, 0, 1/5)", "equivalent_wavevectors": 6, "frequency_cm-1": 38, "speed_km_per_s": 3.7, "lifetime_ps": 29, "percent_of_heat": 2.2}, {"branch": 3, "at": "q = (1/5, 0, 1/5)", "equivalent_wavevectors": 6, "frequency_cm-1": 62, "speed_km_per_s": 5.8, "lifetime_ps": 12, "percent_of_heat": 2.2}, {"branch": 2, "at": "q = (0, 1/5, 1/5)", "equivalent_wavevectors": 6, "frequency_cm-1": 39, "speed_km_per_s": 3.8, "lifetime_ps": 28, "percent_of_heat": 2.1}], "heat_capacity_weighted_anharmonic_linewidth_percent_of_frequency": 1.4, "cubic_forces_at_classical_thermal_displacements_percent_of_harmonic": 14, "four_phonon_percent_of_heat_carrying_phonons_scattering": 6, "tunnelling_percent_of_conductivity": 7}, "structure": {"cell": {"a": 9.681, "c": 11.036}, "sites": [["Sr", "18e", 0.3695, 0, 0.25], ["Sc", "6a", 0, 0, 0.25], ["Rh", "6b", 0, 0, 0], ["O", "36f", 0.0206, 0.1733, 0.381]], "relaxed_in": "r²SCAN", "starting_structure": "a calculated one from the Materials Project"}, "ground_state": {"method": "r²SCAN", "program": "dft", "energy_above_hull_meV_per_atom": 0, "magnetic_order": "none"}, "notes_on_the_results": {"notes": ["The conductivity would be 6% higher without four-phonon scattering, and unchanged in the relaxation-time approximation.", "Our own correction for the longest sound waves, which phono3py's mesh samples poorly, gives 10% of the conductivity.", "Tunnelling isn't calculated again for the mean values without four-phonon scattering, with one isotope of each element and in grains, but is held at 0.51 W/(m K).", "By the fitted force constants, the lowest optical mode at Γ is 116 cm⁻¹, with 97% of its kinetic energy on Sr; and the lowest mode of the waves that double the cell, at q = (1/2, 0, 1/2), is 77 cm⁻¹, moving the atoms mostly perpendicular to c, with 58% of its kinetic energy on Sr, 17% on O and 16% on Rh.", "A separate calculation of its harmonic spectrum, by frozen waves, found no imaginary mode at its own wavevectors."]}, "run_times": {"this_property": ["Drawing of randomly displaced supercells: 3 s on 4 vCPUs (AMD EPYC).", "r²SCAN single point, 56 runs: from 9 s (110 atoms, 2 k-points) to 44 s (110 atoms, 2×2×2 k-mesh) on 16 vCPUs, summing to 18 min.", "r²SCAN single point, 12 runs (66 atoms, 4 k-points): 26 to 40 s each on 4 vCPUs (AMD EPYC), summing to 6.9 min.", "r²SCAN DFPT permittivity and Born charges with their ground state (22 atoms, 54 k-points, further k-points of its own for the field's response): 20 s on 16 vCPUs (AMD EPYC).", "phono3py and FourPhonon, phonon Boltzmann transport with three-phonon scattering and randomly sampled four-phonon processes, after a fit of force constants to given forces (22 atoms, 375 three-phonon q-points): 5.8 min on 16 vCPUs (AMD EPYC).", "Together these used 6.9 vCPU-hours."]}}